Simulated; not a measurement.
{"formula": "CaScRuO6", "space_group": "P-31c", "property": "orbital make-up of the electronic states", "method": {"name": "r²SCAN, with Löwdin's projections of the states", "program": "our DFT code", "known_error": "In our tests on 61 crystals, our DFT code and VASP agreed within 0.05 eV on a centre and 1 point on a share nine times in ten, but another choice of orbitals often changes a share by 10 to 60% of itself, and typically moves a centre by 0.1 eV, or by 0.3 for an early metal's d and 0.7 for a metal's p."}, "notes": ["Our DFT code projects the states on free atoms' orbitals, made orthogonal by Löwdin's method, and our own script averages over energy, so counts and shares are approximate.", "A shell's centre is the mean energy of the middle 80% of its filled states, over all its element's atoms, and its marks are the means around their 10% and 90% points. Its count includes its share of the bonds, so a formally empty shell has one too.", "What a shell has below the lowest energy that is counted, as in the 2s bands of N, O and F, is left out, so its count can be short.", "Energies are from the Fermi level, and states are counted down to −12 eV. A shell may have gaps between its marks, so its centre is a mean and needn't be a level. Weight in a distant band can pull a mark far out, and the centre too.", "Densities of states are of both spins, and are converged to about 5%, except beside narrow peaks and in dips. Those at the Fermi level are averaged over about 0.1 eV, so beside a steep edge they take in its tail.", "The rest of the states lies in shells that aren't named, such as most elements' outer s, or in no orbital, as between the atoms. Most metals' empty p shells aren't projected on, so their neighbours' counts and shares take in part of that weight.", "The empty d shell of Ca is projected on for the shares, and not for the counts.", "The d shells of Ca and Sc are wide enough to take in part of the neighbours' states, so their weight in the filled states and at the Fermi level can be too high.", "The remaining notes are on the crystal's structure and ground state.", "Without a U, r²SCAN can turn an insulating oxide or halide with moments into a metal.", "r²SCAN can give a metal moments that are too large, or that the real one lacks, and can choose the wrong order."], "caution": "The crystal's structure or ground state is in some doubt; see the notes after the results.", "structure": {"cell": {"a": 5.239, "c": 9.797}, "sites": [["Ca", "2b", 0, 0, 0], ["Sc", "2c", "1/3", "2/3", 0.25], ["Ru", "2d", "2/3", "1/3", 0.25], ["O", "12i", 0.0291, 0.3781, 0.642]], "relaxed_in": "r²SCAN", "starting_structure": "a calculated one from the Alexandria database"}, "values": {"filled_shells": {"Sc 3d": {"electrons_per_atom": 1.2, "centre_eV": -3.15, "lower_mark_eV": -5.8, "upper_mark_eV": -1.4}, "Ru 4d": {"electrons_per_atom": 5.2, "centre_eV": -5.61, "lower_mark_eV": -6.2, "upper_mark_eV": -2.3}, "O 2p": {"electrons_per_atom": 4.8, "centre_eV": -2.7, "lower_mark_eV": -5.7, "upper_mark_eV": -1.2}}, "states_at_the_fermi_level_per_eV_per_atom": 0.27, "mean_states_per_eV_per_atom_in_ranges_from_the_fermi_level": {"−1.5 to 0 eV": 0.54, "−0.3 to 0 eV": 0.37, "0 to 0.3 eV": 0.4, "0 to 1.5 eV": 0.37}, "shares_at_the_fermi_level_percent": {"O 2p": 53, "Ru 4d": 39, "Sc 3d": 2, "Ca 3d": 2, "the rest": 3}, "states_at_the_fermi_level_per_eV_per_atom_of_its_element": {"Ca 3d": 0.056, "Sc 3d": 0.058, "Ru 4d": 0.97, "O 2p": 0.22}}, "ground_state": {"method": "r²SCAN", "program": "our DFT code", "energy_above_hull_meV_per_atom": 150, "magnetic_order": "ferromagnetic"}, "notes_on_the_results": {"notes": ["Within 1.5 eV of the Fermi level the density of states, per eV and atom and averaged over about 0.1 eV, is highest (1.48) at −1.30 eV. It stays above half of that from −2.63 to −0.98 eV, which reaches beyond those 1.5 eV. Within 1.5 eV of the Fermi level it is lowest (0.000) at the upper end of that range.", "The remaining notes are on the crystal's structure and ground state.", "The Ru ions lie on a symmetry axis and, by a rough count from the net moment, may have their d level partly filled. Uniform strains that split it led to no clearly lower state, but no run started from a Jahn–Teller distortion that alternates from ion to ion. So r²SCAN could have missed a gap that needs such a distortion, or an order of the orbitals or charges.", "The ground state leaves out spin–orbit coupling, which is strong on Ru, and can change or remove the moments, and with them the order and any gap."]}, "run_times": {"this_property": ["Our DFT code, r²SCAN single point with density of states, 2 runs (18 atoms, 256 k-points, 1,575-point k-mesh for the density of states, spin-polarised): 49 s each on 16 vCPUs (AMD EPYC).", "Of these, the runs added for the analysis of the shells (methods run: r²SCAN) used 13 vCPU-minutes.", "Of these, the runs added for the analysis of the Fermi level (methods run: r²SCAN) used 13 vCPU-minutes.", "A calculation may also rest on runs that weren't added for it."]}}